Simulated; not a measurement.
{"formula": "RbCdBr3", "space_group": "Pnma", "property": "surface energy and band edges", "of": {"face": "(0 1 1)", "termination": "Br, with Cd at 0.62 Å beneath it as cut"}, "method": {"name": "r²SCAN+rVV10 on a slab, with HSE06 for the band edges that are marked so", "program": "dft", "known_error": "In our tests on ten faces, ionisation energies were on average 0.4 eV off in HSE06 and 0.8 in r²SCAN, and up to 1.1 and 1.7 too low (MgO), and seven faces' affinities 0.3 and 0.4 eV off on average, and up to 0.9 and 1.2; the surface energy is untested."}, "notes": ["The band edges are the crystal's own, and leave out the face's states in the gap.", "The cut breaks 7.9 Rb–Br (3.43 to 3.48 Å) and 5.3 Cd–Br (2.80 to 2.86 Å) bonds per nm², for the two new faces together.", "The slab is bare and stoichiometric. A learned potential (PET-OMat) chose its cut and starting positions, from which r²SCAN+rVV10 relaxed it, with its middle held. A reconstruction may have been missed.", "The remaining notes are on the crystal's structure and ground state.", "The gap of a halide in r²SCAN+rVV10 is typically 25 to 35% too narrow, by our tests."], "caution": "The crystal's structure or ground state is in some doubt; see the notes after the results.", "structure": {"cell": {"a": 9.397, "b": 4.197, "c": 15.585}, "sites": [["Rb", "4c", 0.0719, 0.25, 0.1733], ["Cd", "4c", 0.3358, 0.25, 0.9433], ["Br", "4c", 0.2133, 0.25, 0.7893], ["Br", "4c", 0.3324, 0.25, 0.5047], ["Br", "4c", 0.4722, 0.25, 0.1031]], "relaxed_in": "r²SCAN+rVV10", "starting_structure": "a calculated one from the Materials Project", "slab": {"atoms": 100, "thickness_A": 20.3, "surface_cell": {"a": 9.4, "b": 16.14, "gamma": 90.0}}}, "values": {"surface_energy_J_per_m2": 0.29, "ionisation_energy_eV": 6.96, "electron_affinity_eV": 3.49, "ionisation_energy_hse06_eV": 7.4, "electron_affinity_hse06_eV": 3.31, "gap_at_face_eV": 3.24, "filled_surface_states_above_valence_top_eV": 0.23, "tensile_surface_stress_averaged_over_directions_N_per_m": 0.1, "outer_atoms_move_out_from_slab_middle_A": {"Br": 0.36}}, "ground_state": {"method": "r²SCAN+rVV10", "program": "dft", "energy_above_hull_meV_per_atom": 0, "magnetic_order": "none"}, "notes_on_the_results": {"notes": ["The remaining notes are on the crystal's structure and ground state.", "Learned potentials relaxed some other structures of this formula and put them higher, and DFT didn't calculate them, so one may still be lower."]}, "run_times": {"this_property": ["The learned potential PET-OMat, first guess at the structure, which DFT may not use (20 atoms): 14 s on 4 vCPUs (AMD EPYC).", "The learned potential PET-OMat, screening and relaxations of candidate slabs, 3 runs (at most 128 atoms): from 35 s (1 face) to 12 min (13 faces) on 16 vCPUs (AMD EPYC), summing to 14 min.", "r²SCAN+rVV10 relaxation in a fixed cell (60 atoms, 2 k-points, cell with vacuum, 5 steps): 5 s on one H100 GPU.", "r²SCAN+rVV10 relaxation in a fixed cell, 7 runs (cell with vacuum): from 12 s (20 atoms, 8 k-points, 5 steps) to 68 s (40 atoms, 8 k-points, 13 steps) on 16 vCPUs, summing to 6.1 min.", "r²SCAN+rVV10 relaxation in a fixed cell (20 atoms, 8 k-points, cell with vacuum, 9 steps): 1.9 min on 4 vCPUs (Intel Xeon Platinum 8259CL).", "r²SCAN+rVV10 single point, 9 runs (cell with vacuum): from 12 s (40 atoms, 3 k-points) to 98 s (100 atoms, 6 k-points) on 16 vCPUs, summing to 5.6 min.", "r²SCAN+rVV10 single point, 7 runs (20 atoms): from 15 s (6 k-points, cell with vacuum) to 36 s (15 k-points, cell with vacuum) on 4 vCPUs, summing to 3.2 min.", "r²SCAN+rVV10 single point with band energies, 4 runs (cell with vacuum): from 49 s (40 atoms, 15 k-points, bands at 21 k-points) to 3.1 min (100 atoms, 6 k-points, bands at 12 k-points) on 16 vCPUs (Intel Xeon), summing to 6.3 min.", "r²SCAN+rVV10 single point with band energies, 2 runs (20 atoms, bands at 1 k-point): 9 s (10 k-points) and 10 s (18 k-points) on 4 vCPUs (Intel Xeon).", "HSE06 single point with band energies (20 atoms, 10 k-points, bands at 3 k-points): 30 s on 16 vCPUs (Intel Xeon).", "HSE06 single point, 4 runs (cell with vacuum): from 31 s (20 atoms, 6 k-points) to 3.0 min (60 atoms, 2 k-points) on 16 vCPUs (Intel Xeon), summing to 6.0 min.", "Together these used 11 vCPU-hours and 5 s of an H100.", "These runs were for 5 cuts of its faces together."]}}